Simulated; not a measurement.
{"formula": "Ca2GeO4", "space_group": "I4/mmm", "property": "core-level shift in X-ray photoemission", "of": {"line": "Ge 3d", "reference": "germanium, in space group 227"}, "method": {"name": "r²SCAN without spin–orbit coupling, with a core electron taken out of one atom in a supercell of 63 atoms, and the valence electrons relaxed (ΔSCF). Our own script subtracts the reference crystal's result", "program": "VASP 6.6.1, with our DFT code and pydefect 0.10.1 for a charged supercell's images", "known_error": "In our tests on 16 lines of oxides with a gap, 11 shifts were 0.4 to 1.5 eV above the measured ones, by 1.1 on average, and the others, which were Ti's and those of the narrow-gap Bi₂O₂Se, were up to 0.8 below them."}, "notes": ["The hole leaves the supercell charged. The screening part includes a correction of +0.63 eV for its periodic images, with the electrons' permittivity of 3.7 that our DFT code gives in r²SCAN.", "Where Ge is bonded to oxygen or fluorine, as here, its line is less sure than usual. In our tests on oxides, a second code's shifts differed from VASP's by 0.3 to 0.5 eV.", "Counted from the valence band's top, as the known error's measurements of such crystals are too, a shift tells as much of that top as of the atom's charge. Counted from the Fermi level, as most spectra are, the line would lie higher by up to that top's real distance from the conduction band. The top is r²SCAN's, whose error differs between kinds of state, so a small shift between two crystals with unlike tops may be the functional's.", "The reference is counted from its valence band's top, so the shift is higher than it would be from its Fermi level, by up to its gap. The reference's hole is corrected for its periodic images, and that is subtracted with it.", "A positive shift is a higher binding energy than the reference's. The initial-state part is from the level's depth in the ground state, and the screening part is positive where the hole is screened less well than in the reference. Satellites, vibrations and surfaces are left out.", "The level's depth is from the crystal's own cell, and the screening part from two runs of the supercell with the same settings, with the hole and without. There the hole's atom is a species of its own, and the others may have softer PAW files.", "The reference was calculated at its measured structure.", "The remaining notes are on the crystal's structure and ground state.", "A real form can lie above another if it is made at high pressure or temperature. DFT can also misrank two forms, as r²SCAN puts rutile above anatase, and hcp Co above bcc.", "The gap in r²SCAN is typically 20 to 30% too narrow, by our tests."], "structure": {"cell": {"a": 3.73, "c": 11.706}, "sites": [["Ca", "4e", 0, 0, 0.3543], ["Ge", "2a", 0, 0, 0], ["O", "4c", 0, 0.5, 0], ["O", "4e", 0, 0, 0.1614]], "relaxed_in": "r²SCAN", "starting_structure": "a calculated one from the Materials Project"}, "values": {"binding_energy_from_the_valence_band_top_eV": 28.87, "binding_energy_shift_eV": -0.49, "initial_state_part_eV": -1.39, "screening_part_eV": 0.9, "counted_from": "the valence band's top", "reference_counted_from": "the valence band's top"}, "ground_state": {"method": "r²SCAN", "program": "our DFT code", "energy_above_hull_meV_per_atom": 99, "magnetic_order": "none"}, "notes_on_the_results": {"notes": ["The remaining notes are on the crystal's structure and ground state.", "The crystal lies 99 meV per atom above another structure of this formula, a measured one (COD 2104154) in space group Pnma."]}, "run_times": {"this_property": ["Our DFT code, r²SCAN DFPT permittivity and Born charges with their ground state, 2 runs: 6 s (2 atoms, 9×9×9 k-mesh, 9×9×9 k-mesh for the density and further k-points of its own for the field's response) and 17 s (7 atoms, 100 k-points, further k-points of its own for the field's response) on 4 vCPUs.", "pydefect, image-charge correction, 2 runs: 1 to 3 s each on 4 vCPUs.", "Its runs, timed or not, include those on its reference."]}}